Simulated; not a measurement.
{"formula": "MgSnAsP", "space_group": "I2_12_12_1", "property": "Seebeck coefficient against doping and temperature", "of": {"carriers": "electrons"}, "method": {"name": "Boltzmann equation at a constant relaxation time, on HSE06's bands with spin–orbit coupling, as our own script fitted them to its levels and r²SCAN's", "program": "The DFT code and BoltzTraP2 26.3.1"}, "notes": ["BoltzTraP2 interpolated the bands from 269 k-points that symmetry leaves distinct, and misses further points near the edges by about 2 meV.", "Each mass is that of one parabolic band with as many electrons and the same conductivity or Seebeck coefficient.", "The values without an axis are for grains of all orientations side by side.", "While one sign of carrier conducts, the coefficient depends on how the relaxation time changes with energy, and not on its length. The second set of values has scattering in proportion to the density of states, which in doped crystals missed measurements by more, nearly always falling short, and sometimes had the wrong sign.", "Doping only moves the Fermi level in the static crystal's bands, which is crude at 10²¹ per cm³. Phonon drag and polarons are left out, and whether the crystal can be so doped or so heated isn't calculated.", "The remaining notes are on the crystal's structure and ground state.", "The gap in r²SCAN+rVV10 is typically 20 to 30% too narrow, by our tests."], "caution": "Some of these results are doubtful; see the notes after them.", "structure": {"cell": {"a": 5.934, "b": 6.011, "c": 11.674}, "sites": [["Mg", "4c", 0, 0.25, 0.1169], ["Sn", "4c", 0, 0.25, 0.6235], ["As", "4a", 0.7562, 0, 0.25], ["P", "4b", 0.25, 0.9916, 0]], "relaxed_in": "r²SCAN+rVV10", "starting_structure": "a calculated one from the Open Quantum Materials Database"}, "values": {"net_doping_per_cm3": [1e+18, 1e+19, 1e+20, 1e+21], "seebeck_coefficient_microvolt_per_K": {"300 K": [-239, -86, -54, null], "600 K": [-336, -161, -117, null], "900 K": [-438, -261, -183, null]}, "seebeck_coefficient_with_scattering_by_density_of_states_microvolt_per_K": {"300 K": [-188, -48, 49, null], "600 K": [-272, -97, 24, null], "900 K": [-335, -150, -10, null]}, "seebeck_coefficient_by_axis_microvolt_per_K": {"a": {"300 K": [-240, -86, -54, null], "600 K": [-336, -161, -119, null], "900 K": [-440, -263, -188, null]}, "b": {"300 K": [-240, -87, -55, null], "600 K": [-337, -163, -120, null], "900 K": [-441, -265, -188, null]}, "c": {"300 K": [-239, -85, -54, null], "600 K": [-334, -160, -113, null], "900 K": [-432, -254, -171, null]}}, "conductivity_over_relaxation_time_1e18_per_ohm_m_s": {"300 K": [0.19, 1.7, 11, null], "600 K": [0.17, 1.6, 9.9, null], "900 K": [0.14, 1.3, 8.6, null]}, "conductivity_over_relaxation_time_by_axis_1e18_per_ohm_m_s": {"a": {"300 K": [0.19, 1.7, 11, null], "600 K": [0.17, 1.6, 9.9, null], "900 K": [0.14, 1.3, 8.7, null]}, "b": {"300 K": [0.19, 1.7, 11, null], "600 K": [0.17, 1.6, 10, null], "900 K": [0.14, 1.3, 8.9, null]}, "c": {"300 K": [0.2, 1.7, 10, null], "600 K": [0.17, 1.6, 9.7, null], "900 K": [0.14, 1.3, 8.3, null]}}, "undoped_seebeck_coefficient_microvolt_per_K": {"900 K": -566}, "undoped_seebeck_coefficient_with_scattering_by_density_of_states_microvolt_per_K": {"900 K": -939}, "undoped_seebeck_coefficient_by_axis_microvolt_per_K": {"a": {"900 K": -566}, "b": {"900 K": -582}, "c": {"900 K": -552}}, "undoped_conductivity_over_relaxation_time_1e18_per_ohm_m_s": {"900 K": 0.00011}, "undoped_conductivity_over_relaxation_time_by_axis_1e18_per_ohm_m_s": {"a": {"900 K": 0.00011}, "b": {"900 K": 0.00011}, "c": {"900 K": 0.00011}}, "undoped_carriers_of_each_sign_per_cm3": {"900 K": 650000000000000.0}, "fermi_level_above_the_conduction_band_bottom_eV": {"300 K": [0.0, 0.11, 0.38, null], "600 K": [-0.07, 0.08, 0.33, null], "900 K": [-0.17, 0.02, 0.26, null]}, "conductivity_mass_in_electron_masses": {"300 K": [0.14, 0.16, 0.26, null], "600 K": [0.16, 0.18, 0.28, null], "900 K": [0.21, 0.22, 0.33, null]}, "seebeck_mass_in_electron_masses": {"300 K": [0.13, 0.14, 0.4, null], "600 K": [0.15, 0.16, 0.47, null], "900 K": [0.22, 0.25, 0.59, null]}, "highest_power_factor_over_relaxation_time_1e10_W_per_m_K2_s": {"300 K": 15, "600 K": 50, "900 K": 86}, "doping_at_that_power_factor_per_cm3": {"300 K": 4e+20, "600 K": 6e+20, "900 K": 8e+20}, "seebeck_coefficient_at_that_power_factor_microvolt_per_K": {"300 K": -70, "600 K": -115, "900 K": -138}, "with_a_coefficient_of_at_least_100_microvolt_per_K": {"highest_power_factor_over_relaxation_time_1e10_W_per_m_K2_s": {"300 K": 1.4}, "doping_at_that_power_factor_per_cm3": {"300 K": 4e+18}, "seebeck_coefficient_at_that_power_factor_microvolt_per_K": {"300 K": -138}}, "gap_of_these_bands_eV": 1.7}, "ground_state": {"method": "r²SCAN+rVV10", "program": "dft", "energy_above_hull_meV_per_atom": 3, "magnetic_order": "none"}, "notes_on_the_results": {"notes": ["The bands are r²SCAN's, corrected by a fit to HSE06's own levels at 54 k-points. Near the edges the fit misses a point that is left out of it by about 2 meV, on average.", "The bands have a gap of 1.70 eV, against a gap of 1.38 eV in r²SCAN with spin–orbit coupling.", "Within 0.3 eV of their bottom, the conduction bands have minima at Γ (one valley).", "The undoped values hang on the gap, and the coefficient above all on the assumption that electrons and holes have the same relaxation time. At 900 K they hold only for a perfect crystal, since a real one's defects can outnumber so few carriers. At 900 K the coefficient can be tens of μV/K off, since the sums count no state over 18 kT from the Fermi level. At 300 and 600 K the gap is too wide for the sums to give them.", "A null Seebeck coefficient at one doping is where the Fermi level would lie over 0.5 eV beyond the gap, which wasn't calculated.", "The highest power factor is sought among the dopings of 10¹⁷ to 10²¹ per cm³ that give the coefficient the carriers' own sign, and leave the Fermi level within 0.5 eV of the gap. At 300, 600 and 900 K it is still rising at one of those limits. At 300 K its coefficient is under 100 μV/K in size, so the carriers' own conduction of heat would leave a poor thermoelectric."], "on_the_method": {"known_error": "In our only tests with gaps over 1 eV in r²SCAN, on three oxides and TiCoSb, whose gaps reach 2.2 eV, it fell short of all 14 measured coefficients, typically by a third."}}, "run_times": {"this_property": ["r²SCAN single point, 2 runs (8 atoms): 4 s (48 k-points) and 14 s (200 k-points) on 4 vCPUs.", "r²SCAN single point with band energies, 2 runs (8 atoms, 48 k-points): 14 s (bands at 19 k-points) and 22 s (bands at 76 k-points) on 4 vCPUs.", "r²SCAN+SOC single point with band energies, 4 runs (8 atoms, 48 k-points): from 12 s (bands at 17 k-points) to 38 s (bands at 142 k-points) on 16 vCPUs (AMD EPYC), summing to 1.7 min.", "r²SCAN+SOC single point with band energies (8 atoms, 48 k-points, bands at 6 k-points): 23 s on 4 vCPUs (AMD EPYC).", "Gaussian-process model of a hybrid's correction to the bands, 3 runs: 2 s each on 4 vCPUs (AMD EPYC), summing to 6 s.", "HSE06+SOC single point with band energies, 2 runs (8 atoms, 16 k-points, light settings): 3.2 min (bands at 20 k-points) and 3.9 min (bands at 28 k-points) on 16 vCPUs (AMD EPYC).", "BoltzTraP2, band interpolation and Boltzmann transport (8 atoms, 16 bands, 269 irreducible k-points): 19 s on 4 vCPUs (AMD EPYC).", "BoltzTraP2, band interpolation and search for valleys (8 atoms, 16 bands, 269 irreducible k-points): 14 s on 4 vCPUs (AMD EPYC).", "Together these used 2.5 vCPU-hours."]}}